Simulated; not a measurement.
{"formula": "ZrAgZn11", "space_group": "C2/m", "property": "relaxed structure and formation energy", "method": {"name": "r²SCAN", "program": "dft", "known_error": "On alloys and other crystals with few anions or none in our tests, it missed measured formation enthalpies by 0.05 eV per atom and volumes by 1.5% on average. Its competing phases and elements may have used any of our builds. Put on one zero, their energies agreed within 0.13 meV per atom in nine of ten, but about one magnetic run in fifty ended in another state."}, "notes": ["A learned potential took the relaxation's first steps, and DFT finished it. No distortion of lower symmetry was looked for, except any that an order of spins or orbitals brings, so the crystal may be unstable against one.", "The hull is built from a list of measured and predicted phases of these elements, in the same method. Most of those were relaxed by a learned potential and then loosely by DFT, which in a few left the potential's cell as it was.", "In our tests the cohesive energies of 22 transition metals missed by 0.4 eV per atom on average, and a compound carries its elements' errors in proportion.", "The states at the Fermi level are averaged over about 0.1 eV.", "A label such as Zn1 counts that element's sites, in the structure's order.", "The formation energy is relative to ω-Zr (lower in r²SCAN than its usual form), fcc Ag and hcp Zn.", "Our list of phases has no other structure of this formula, so none was compared."], "structure": {"cell": {"a": 5.166, "b": 12.184, "c": 6.681, "beta": 112.57}, "sites": [["Zr", "2a", 0, 0, 0], ["Ag", "2c", 0, 0, 0.5], ["Zn", "2d", 0, 0.5, 0.5], ["Zn", "4e", 0.25, 0.25, 0], ["Zn", "8j", 0.0976, 0.3932, 0.2092], ["Zn", "8j", 0.1799, 0.1776, 0.3485]], "relaxed_in": "r²SCAN", "before_relaxation": {"source": "a calculated one from the Alexandria database", "space_group": "C2/m", "cell": {"a": 5.261, "b": 12.367, "c": 6.755, "beta": 112.81}, "sites": [["Zr", "2a", 0, 0, 0], ["Ag", "2c", 0, 0, 0.5], ["Zn", "2d", 0, 0.5, 0.5], ["Zn", "4e", 0.25, 0.25, 0], ["Zn", "8j", 0.0965, 0.3933, 0.2086], ["Zn", "8j", 0.1774, 0.1771, 0.3488]]}}, "values": {"formation_energy_eV_per_atom": -0.132, "energy_above_hull_meV_per_atom": 21, "cohesive_energy_eV_per_atom": 2.04, "band_gap_eV": 0.0, "states_at_fermi_level_per_eV_per_atom": 0.2, "unenhanced_sommerfeld_coefficient_mJ_per_K2_per_mol_of_atoms": 0.46, "density_g_per_cm3": 7.85, "volume_Å3_per_atom": 14.93, "magnetic_order": "none", "dimensions_of_bonding": 3, "is_polar": false, "nearest_neighbours_Å": {"Zn–Zn": 2.51, "Ag–Zn": 2.58, "Zr–Zn": 3.05}, "neighbours": {"Zr": "18 Zn at 3.05 to 3.35 Å and 2 Ag at 3.34 Å", "Ag": "10 Zn (2 at 2.58, 4 at 2.59 and 4 at 2.70 Å) and 2 Zr at 3.34 Å [icosahedron]", "Zn1": "8 Zn (4 at 2.54 and 4 at 2.68 Å), 2 Ag at 2.58 Å and 2 Zr at 3.35 Å [icosahedron]", "Zn2": "10 Zn at 2.51 to 2.68 Å and 2 Zr at 3.31 Å [icosahedron]", "Zn3": "9 Zn at 2.51 to 2.92 Å, 1 Ag at 2.59 Å and 2 Zr at 3.14 and 3.19 Å", "Zn4": "12 Zn at 2.57 to 3.23 Å, 1 Ag at 2.70 Å and 1 Zr at 3.05 Å"}, "lowest_mixture_of_other_formulas": [{"formula": "ZrZn12", "space_group": "I4/mmm", "share_of_atoms": 0.484, "formation_energy_eV_per_atom": -0.151, "structure_is_from": "Alexandria"}, {"formula": "Zr5Zn39", "space_group": "C2/m", "share_of_atoms": 0.349, "formation_energy_eV_per_atom": -0.203, "structure_is_from": "the Materials Project"}, {"formula": "Ag6Zn7", "space_group": "R-3m", "share_of_atoms": 0.167, "formation_energy_eV_per_atom": -0.052, "structure_is_from": "Alexandria"}], "energy_above_that_mixture_meV_per_atom": 21}, "notes_on_the_results": {"notes": ["No lower state came from starting with parallel or opposed spins."]}, "run_times": {"relaxation_and_ground_state": ["The learned potential PET-MAD, first guess at the structure, which DFT may not use (13 atoms): 23 s on 4 vCPUs (AMD EPYC).", "r²SCAN single point, 2 runs (13 atoms): 22 s (192 k-points, light settings) and 25 s (48 k-points, spin-polarised) on 4 vCPUs (AMD EPYC).", "r²SCAN single point, 8 runs: from 10 s (13 atoms, 192 k-points, spin-polarised, light settings) to 38 s (26 atoms, 96 k-points, spin-polarised, light settings) on 16 vCPUs (AMD EPYC), summing to 2.9 min.", "r²SCAN relaxation (13 atoms, 240 k-points, 5 steps): 11 s on 16 vCPUs (AMD EPYC).", "r²SCAN single point with band energies (13 atoms, 240 k-points, bands at 338 k-points): 19 s on 16 vCPUs (AMD EPYC).", "Together these used 60 vCPU-minutes."]}}